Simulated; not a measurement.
{"formula": "YAu6In", "space_group": "C2/m", "property": "Mössbauer parameters", "of": {"nucleus": "197Au"}, "method": {"name": "r²SCAN", "program": "dft", "known_error": "Those of linear gold(I) were 11 to 38% too small, and those of square-planar gold(III) up to 1.9 mm/s off, most of all where the measured one is near zero."}, "notes": ["Spin–orbit coupling is left out, which can move the gradients at and beside Au and In. In our tests it moved some heavy elements' by next to nothing, and Bi's in Bi₂Se₃ by over half."], "values": {"sites": {"Au1": {"isomer_shift_mm_per_s": null, "quadrupole_splitting_mm_per_s": 0.63, "Vzz_1e21_V_per_m2": 5.94, "asymmetry": 0.14, "Vzz_axis": "along its bonds to Au and Y"}, "Au2": {"isomer_shift_mm_per_s": null, "quadrupole_splitting_mm_per_s": -0.42, "Vzz_1e21_V_per_m2": -3.9, "asymmetry": 0.31, "Vzz_axis": "along its bonds to Au and In"}, "Au3": {"isomer_shift_mm_per_s": null, "quadrupole_splitting_mm_per_s": -1.0, "Vzz_1e21_V_per_m2": -8.6, "asymmetry": 0.77, "Vzz_axis": "at 43° to its shortest bond (to Au)"}}}, "structure": {"cell": {"a": 9.369, "b": 4.406, "c": 8.225, "beta": 115.84}, "sites": [["Y", "2a", 0, 0, 0], ["Au", "4i", 0.2457, 0, 0.3815], ["Au", "4i", 0.2578, 0, 0.8691], ["Au", "4i", 0.4872, 0, 0.2486], ["In", "2c", 0, 0, 0.5]], "relaxed_in": "r²SCAN", "starting_structure": "a calculated one from the Alexandria database"}, "ground_state": {"method": "r²SCAN", "program": "dft", "energy_above_hull_meV_per_atom": 29, "magnetic_order": "none"}, "notes_on_the_results": {"notes": ["The parameters are for atoms at rest. Velocities are for the γ ray of 77.3 keV. The splitting has the sign of eQVzz, for the ground level's tabulated quadrupole moment Q of +547 mb (Stone, IAEA, INDC(NDS)-0833, 2021). A site's number counts its element's sites in the structure's order.", "At Au1 the isomer shift comes out as +1.23 mm/s.", "At Au2 the isomer shift comes out as +2.33 mm/s.", "At Au3 the isomer shift comes out as +1.51 mm/s.", "By Löwdin's projections in the DFT code, Au1's d orbitals hold 9.71 electrons, and dxy + dx²−y² − (dxz + dyz)/2 − dz² is +0.01, with z along the axis of Vzz; Au2's d orbitals hold 9.68 electrons, and dxy + dx²−y² − (dxz + dyz)/2 − dz² is 0.00, with z along the axis of Vzz; Au3's d orbitals hold 9.70 electrons, and dxy + dx²−y² − (dxz + dyz)/2 − dz² is −0.03, with z along the axis of Vzz. These counts move charge from anions to cations, so they compare only between sites with like neighbours, and to about 0.03 electron. A positive imbalance makes Vzz more positive, but uneven p orbitals, which aren't counted, often outweigh it.", "The isomer shift is against a source in Pt, from the density at the nucleus by a straight line that is fitted to the measured shifts of 12 sites. It misses those by nearly a fifth of their range, so the shift isn't given as a value."]}, "run_times": {"this_property": ["r²SCAN single point with electric field gradients (8 atoms, 3,000 k-points): 85 s on 16 vCPUs (Intel Xeon).", "r²SCAN single point with electric field gradients on a coarser k-mesh as a check (8 atoms, 1,344 k-points): 2.0 min on 4 vCPUs (Intel Xeon).", "r²SCAN single point (8 atoms, 576 k-points): 16 s on 16 vCPUs (AMD EPYC).", "Together these used 35 vCPU-minutes."]}}